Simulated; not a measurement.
{"formula": "C8H8Br2O", "space_group": "P2_1", "property": "electric field gradients and quadrupole couplings", "method": {"name": "r²SCAN+rVV10", "program": "dft", "known_error": "In our tests on 74 crystals, 83 quadrupole couplings of various elements lay typically 10% from the measured ones, and within 25% four times in five, though small ones can be far off."}, "notes": ["The gradients are for atoms at rest. Vzz is the tensor's principal value of largest size. A coupling is the size of eQVzz/h, for the isotope's tabulated quadrupole moment Q (Stone, IAEA, INDC(NDS)-0833, 2021). A site's number counts its element's sites in the structure's order.", "Our tests had no ²H. Where water or a CH₃, NH₃ or NH₄ group turns, a measured coupling is an average, and can be far smaller.", "The remaining notes are on the crystal's structure and ground state.", "In a crystal of molecules, the gap in r²SCAN+rVV10 was typically 35 to 45% narrower than by G₀W₀ in our tests."], "caution": "Some of these results are doubtful; see the notes after them.", "structure": {"cell": {"a": 7.228, "b": 4.417, "c": 13.298, "beta": 93.86}, "sites": [["C", "2a", 0.0293, 0, 0.2178], ["C", "2a", 0.0526, 0.3126, 0.3753], ["C", "2a", 0.0537, 0.6038, 0.6959], ["C", "2a", 0.0669, 0.3021, 0.8494], ["C", "2a", 0.2207, 0.1015, 0.196], ["C", "2a", 0.2315, 0.5, 0.6797], ["C", "2a", 0.2423, 0.1995, 0.8283], ["C", "2a", 0.3256, 0.2953, 0.7434], ["H", "2a", 0.0341, 0.9055, 0.5685], ["H", "2a", 0.0471, 0.0511, 0.9688], ["H", "2a", 0.1121, 0.501, 0.3353], ["H", "2a", 0.1684, 0.193, 0.415], ["H", "2a", 0.2176, 0.3224, 0.1584], ["H", "2a", 0.2851, 0.9429, 0.1463], ["H", "2a", 0.3095, 0.1252, 0.2652], ["H", "2a", 0.4622, 0.2152, 0.7282], ["O", "2a", 0.0165, 0.7204, 0.066], ["Br", "2a", 0.3643, 0.6473, 0.5703], ["Br", "2a", 0.3744, 0.9374, 0.9203]], "relaxed_in": "r²SCAN+rVV10", "starting_structure": "a measured one from the Crystallography Open Database"}, "values": {"sites": {"C1": {"Vzz_1e21_V_per_m2": 1.76, "asymmetry": 0.29}, "C2": {"Vzz_1e21_V_per_m2": 0.93, "asymmetry": 0.64}, "C3": {"Vzz_1e21_V_per_m2": 2.31, "asymmetry": 0.09}, "C4": {"Vzz_1e21_V_per_m2": -2.95, "asymmetry": 0.49}, "C5": {"Vzz_1e21_V_per_m2": 0.94, "asymmetry": 0.54}, "C6": {"Vzz_1e21_V_per_m2": 3.22, "asymmetry": 0.85}, "C7": {"Vzz_1e21_V_per_m2": 3.22, "asymmetry": 0.67}, "C8": {"Vzz_1e21_V_per_m2": 2.02, "asymmetry": 0.2}, "H1": {"Vzz_1e21_V_per_m2": 2.82, "asymmetry": 0.04, "isotope": "2H", "quadrupole_coupling_size_MHz": 0.195, "highest_NQR_line_MHz": 0.148}, "H2": {"Vzz_1e21_V_per_m2": 3.61, "asymmetry": 0.13, "isotope": "2H", "quadrupole_coupling_size_MHz": 0.249, "highest_NQR_line_MHz": 0.195}, "H3": {"Vzz_1e21_V_per_m2": 2.79, "asymmetry": 0.03, "isotope": "2H", "quadrupole_coupling_size_MHz": 0.193, "highest_NQR_line_MHz": 0.146}, "H4": {"Vzz_1e21_V_per_m2": 2.75, "asymmetry": 0.02, "isotope": "2H", "quadrupole_coupling_size_MHz": 0.19, "highest_NQR_line_MHz": 0.144}, "H5": {"Vzz_1e21_V_per_m2": 2.73, "asymmetry": 0.03, "isotope": "2H", "quadrupole_coupling_size_MHz": 0.189, "highest_NQR_line_MHz": 0.143}, "H6": {"Vzz_1e21_V_per_m2": 2.8, "asymmetry": 0.03, "isotope": "2H", "quadrupole_coupling_size_MHz": 0.193, "highest_NQR_line_MHz": 0.146}, "H7": {"Vzz_1e21_V_per_m2": 2.78, "asymmetry": 0.03, "isotope": "2H", "quadrupole_coupling_size_MHz": 0.192, "highest_NQR_line_MHz": 0.146}, "H8": {"Vzz_1e21_V_per_m2": 2.91, "asymmetry": 0.08, "isotope": "2H", "quadrupole_coupling_size_MHz": 0.201, "highest_NQR_line_MHz": 0.155}, "O": {"Vzz_1e21_V_per_m2": 15.3, "asymmetry": 0.77, "isotope": "17O", "quadrupole_coupling_size_MHz": 9.44, "highest_NQR_line_MHz": 2.59}, "Br1": {"Vzz_1e21_V_per_m2": 73.5, "asymmetry": 0.07, "Vzz_axis": "towards a neighbouring C", "isotope": "79Br", "quadrupole_coupling_size_MHz": 549, "highest_NQR_line_MHz": 275}, "Br2": {"Vzz_1e21_V_per_m2": 74.2, "asymmetry": 0.07, "Vzz_axis": "towards a neighbouring C", "isotope": "79Br", "quadrupole_coupling_size_MHz": 554, "highest_NQR_line_MHz": 277}}}, "ground_state": {"method": "r²SCAN+rVV10", "program": "dft", "energy_above_hull_meV_per_atom": 166, "magnetic_order": "none"}, "notes_on_the_results": {"notes": ["By Löwdin's projections, Br1's p orbital along the axis of Vzz holds 1.21 electrons, and the two across it 1.94 each on average; Br2's p orbital along the axis of Vzz holds 1.20 electrons, and the two across it 1.93 each on average. These counts move charge from anions to cations, so they compare only between sites with like neighbours, and to about 0.03 electron. In our tests such counts followed large changes of a gradient, but not always those of about 10%.", "Where the asymmetry is near 1, Vzz's sign and axis say little.", "The remaining notes are on the crystal's structure and ground state.", "Its volume ends 7% smaller than in the measured structure from which it began. The calculation leaves out thermal and zero-point expansion."]}, "run_times": {"this_property": ["r²SCAN+rVV10 single point with electric field gradients (38 atoms, 100 k-points): 28 s on 16 vCPUs (Intel Xeon).", "r²SCAN+rVV10 single point (38 atoms, 100 k-points): 32 s on 16 vCPUs (Intel Xeon).", "Together these used 16 vCPU-minutes."]}}